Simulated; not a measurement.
{"formula": "Ba2B4Se13", "space_group": "P2_1/c", "property": "point defect", "of": {"defect": "interstitial H"}, "method": {"name": "r²SCAN supercell at one k-point, searched from several starting structures in PBEsol, corrected for its size, and set against HSE06's band edges", "program": "VASP 6.6.1, with our DFT code for the band edges and the permittivity, and pydefect 0.10.1 for the correction"}, "notes": ["Charges from +1 to −1 were calculated, in a supercell of 76 atoms whose images lie 11.8 Å apart. There, at one mean-value k-point, away from Γ, VASP relaxed eleven defect structures with PBEsol, and then, with r²SCAN, the best at each charge that the defect held. A relaxation stops, often at its first step in the second functional, once it is predicted to gain under 4 meV more in the first or 8 meV in the second, and that gain is counted. One that runs out of steps may have up to 50 meV left. The size correction (after Kumagai and Oba) uses a static permittivity of 8.4 to 11.1 by axis.", "H₂ is taken as no richer than at 1000 K and 1 bar, and all else is at 0 K.", "Only its likeliest places were calculated, so a lower one may have been missed. Only the nearest neighbours are listed, so longer bonds may be left out.", "The remaining notes are on the crystal's structure and ground state.", "The gap in r²SCAN is typically 20 to 30% too narrow, by our tests."], "caution": "Some of these results are doubtful; see the notes after them.", "values": {"host_band_gap_eV": 2.25, "stable_charges": [1, -1], "further_charges_may_be_stable": true, "transition_levels": [{"charges": "+1/-1", "above_valence_band_eV": 0.82, "below_conduction_band_eV": 1.42}], "formation_energy_with_fermi_level_at_valence_band_top_eV": {"+1": 0.59, "-1": 2.24}, "formation_energy_with_fermi_level_in_mid_gap_eV": 1.12, "growth_for_these_energies": {"favours_the_defect": "most", "chemical_potentials_from_elements_at_0_K_eV": {"H": -0.71}, "in_equilibrium_with": ["H₂ gas at 1000 K and 1 bar"]}}, "structure": {"cell": {"a": 12.89, "b": 11.791, "c": 13.103, "beta": 103.54}, "sites": [["Ba", "4e", 0.1028, 0.1008, 0.2197], ["Ba", "4e", 0.3624, 0.5909, 0.1081], ["B", "4e", 0.0299, 0.726, 0.0876], ["B", "4e", 0.2167, 0.2204, 0.52], ["B", "4e", 0.2368, 0.7314, 0.2948], ["B", "4e", 0.4842, 0.7269, 0.3993], ["Se", "4e", 0.0395, 0.1501, 0.8381], ["Se", "4e", 0.0864, 0.1153, 0.4878], ["Se", "4e", 0.1026, 0.6823, 0.4905], ["Se", "4e", 0.1323, 0.6254, 0.1951], ["Se", "4e", 0.1655, 0.6734, 0.8915], ["Se", "4e", 0.1849, 0.1131, 0.9844], ["Se", "4e", 0.2821, 0.2061, 0.6777], ["Se", "4e", 0.2976, 0.6422, 0.7144], ["Se", "4e", 0.3107, 0.1433, 0.433], ["Se", "4e", 0.3543, 0.621, 0.3706], ["Se", "4e", 0.419, 0.1545, 0.1857], ["Se", "4e", 0.4415, 0.6087, 0.8637], ["Se", "4e", 0.4552, 0.2255, 0.9426]], "relaxed_in": "r²SCAN", "starting_structure": "a measured one from the Crystallography Open Database"}, "ground_state": {"method": "r²SCAN", "program": "our DFT code", "energy_above_hull_meV_per_atom": 0, "magnetic_order": "none"}, "notes_on_the_results": {"notes": ["Aligned by the mean electrostatic potential, HSE06's valence-band top lies 0.35 eV below r²SCAN's, and its conduction-band bottom 0.29 eV above r²SCAN's, whose gap is 1.61 eV with the supercell's settings. Unless it is said below, a deep level stays put while those edges move, so its depth changes by that edge's shift.", "The level (+1/−1) takes more than one electron at once, but there the charge 0 lies 0.06 eV higher with its hole self-trapped (and its self-interaction taken out), so near that a negative U isn't shown.", "At a charge of +1, it has 1 Se at 1.50 Å. At a charge of −1, it has 1 Se at 1.49 Å, and one Se atom has moved 0.7 Å towards it.", "The following capture's numbers are only for information, and aren't settled, since one of its two states is never stable. At a charge of 0 the defect can capture an electron from the conduction-band bottom, which frees 1.48 eV. The atoms then move, by 6.4 amu^½ Å in mass-weighted distance, and give 0.79 eV to phonons, so the emission peaks at 0.69 eV. Of that relaxation, 0.12 eV is the correction for the cell's size, mostly for the ions' polarisation beyond it. The motion and its forces are only those within the cell. By the forces that set off that motion, the phonons' mean energy is 31 meV, and so the Huang–Rhys factor is 26. That makes the band 0.37 eV wide at half its height in the cold, and 0.50 eV at 300 K. The two states' parabolas cross 0.15 eV up, which is the classical barrier to capture without light. Any error in HSE06's gap passes into these energies. This capture is at the level (0/−1), 0.77 eV above the valence-band top and 1.48 eV below the conduction-band bottom. That isn't among the levels above, since the state at a charge of 0 misses being stable by 0.06 eV where it comes nearest. In that state the hole traps itself. It is shared by two Se, which close from 3.22 to 3.07 Å and hold 43% and 22% of its orbital. Farther out, one H at 4.71 Å moves most, by 1.16 Å.", "H is bonded at −1 as it is at +1, so it isn't a hydride there, and the two electrons are on the host.", "With the Fermi level at the valence-band top, the formation energy is 1.48 eV at a charge of 0. By these runs that charge is never stable."], "on_the_method": {"known_error": "This sort of defect wasn't checked systematically, but donors' levels deeper than 0.1 eV were 0.4 eV from measured ones on average, and anion vacancies' 0.6 eV; formation energies were 0.5 eV off for Schottky and Frenkel pairs, nearly all in halides, and a like calculation of neutral oxygen vacancies was 0.8 eV off."}}, "run_times": {"this_property": ["Our DFT code, r²SCAN single point (76 atoms, 6 k-points): 21 s on 16 vCPUs (AMD EPYC).", "Our DFT code, HSE06 single point with band energies (76 atoms, 2 k-points, bands at 1 k-point): 45 min on 32 vCPUs (AMD EPYC).", "Our DFT code, r²SCAN single point with band energies (76 atoms, 12 k-points, bands at 4 k-points): 39 s on 16 vCPUs (AMD EPYC).", "Our DFT code, r²SCAN DFPT Γ-point phonons, permittivity and Born charges with their ground state (76 atoms, 8 k-points, further k-points of its own for the field's response): 32 min on 16 vCPUs (AMD EPYC).", "pydefect, finite-size charge corrections, 29 runs: 2 to 4 s each on 4 vCPUs (Intel Xeon), summing to 75 s.", "Its runs, timed or not, include those on the perfect crystal, and any on an element, but not those behind its hull of competing phases."]}}